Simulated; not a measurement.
{"formula": "Ag2ZnSiS4", "space_group": "Pmn2_1", "property": "point defect", "of": {"defect": "Zn vacancy"}, "method": {"name": "HSE06 supercell at one k-point, with the atoms held where r²SCAN left them after a search in PBEsol, and corrected for its size", "program": "VASP 6.6.1, with our DFT code for the band gap and the permittivities, and pydefect 0.10.1 for the correction"}, "notes": ["Charges from +2 to −2 were calculated, in a supercell of 48 atoms whose images lie 9.5 Å apart. There, at one mean-value k-point, away from Γ, VASP relaxed 26 defect structures with PBEsol, and then, with r²SCAN, the best at each charge that the defect held. A relaxation stops, often at its first step in the second functional, once it is predicted to gain under 4 meV more in the first or 8 meV in the second, and that gain is counted. One that runs out of steps may have up to 50 meV left. The size correction (after Kumagai and Oba) uses a static permittivity of 7.9 to 8.8 by axis.", "At a charge of 0 or above, the vacancy's holes can bond the anions around it in many ways. So further starting structures brought those anions together, or moved one towards the empty site. The most promising new structures, if any, were also relaxed in r²SCAN, and count where it finds them clearly lower. A still lower one isn't ruled out.", "Only the nearest neighbours are listed, so longer bonds may be left out.", "The remaining notes are on the crystal's structure and ground state.", "r²SCAN puts Cu's and Ag's filled d levels too high, so such a compound's gap is typically 0.6 to 1.1 eV too narrow, and can close."], "caution": "Some of these results are doubtful; see the notes after them.", "values": {"host_band_gap_eV": 2.54, "stable_charges": [0, -1, -2], "transition_levels": [{"charges": "0/-1", "above_valence_band_eV": 0.64, "below_conduction_band_eV": 1.9}, {"charges": "-1/-2", "above_valence_band_eV": 0.75, "below_conduction_band_eV": 1.79}]}, "structure": {"cell": {"a": 7.321, "b": 7.045, "c": 6.444}, "sites": [["Ag", "4b", 0.2395, 0.1662, 0], ["Zn", "2a", 0, 0.3614, 0.4809], ["Si", "2a", 0, 0.6637, 0.9849], ["S", "2a", 0, 0.3909, 0.8452], ["S", "2a", 0, 0.6522, 0.3152], ["S", "4b", 0.2387, 0.8196, 0.8904]], "relaxed_in": "r²SCAN", "starting_structure": "a calculated one from the Open Quantum Materials Database"}, "ground_state": {"method": "r²SCAN", "program": "our DFT code", "energy_above_hull_meV_per_atom": 14, "magnetic_order": "none"}, "notes_on_the_results": {"notes": ["VASP then ran HSE06 on four of the defect's structures and on the perfect cell, with the atoms held. Those are the states that were stable in r²SCAN or might become so, and the hybrid hasn't tested any other charge. The valence-band top is the perfect cell's highest level, moved by r²SCAN's step from its k-point to the true top, and the gap of 2.5 eV is HSE06's by our DFT code.", "A hybrid can put a charge's structures and spins in another order than r²SCAN does, and tends to favour bonds between anions. So any other one that r²SCAN had relaxed was to be repeated too, if by r²SCAN's differences of energy it would come within 0.2 eV of being stable in HSE06, within 0.5 eV at a charge that HSE06 hadn't yet run, or within 0.8 eV where it has more such bonds than r²SCAN's choice. That added one run, at a charge of 0. For the charge of 0, a state with one more such bond lies 0.57 eV below the first one that HSE06 ran, and takes its place. r²SCAN had put it 0.26 eV above its own choice.", "As the Fermi level rises through the gap, the defect's charge goes from 0 to −1, then −2. (0/−1) lies 0.64 eV above the valence-band top and 1.90 eV below the conduction-band bottom. (−1/−2) lies 0.75 eV above the valence-band top and 1.79 eV below the conduction-band bottom. No positive state was found to be stable in the gap.", "At a charge of −2, its 4 nearest S (at first 2.31 to 2.37 Å away) move by up to 0.1 Å outwards and 0.2 Å inwards. At a charge of −1, with one unpaired electron and 46% of the atoms' spin on two S, its 4 nearest S (at first 2.31 to 2.37 Å away) move by up to 0.2 Å inwards. At a charge of 0, one S atom nearby moves 1.0 Å, and then has 1 S at 2.12 Å, 1 Si at 2.27 Å and 1 Ag at 2.55 Å, while one other S atom moves 0.8 Å towards the site.", "The charge −1 is stable by only 0.05 eV, which is within this method's error, so it may not be stable at all. HSE06 often makes so wide a gap too narrow, by a few tenths of an eV or, in the widest, by over 2 eV, so levels may lie further from one edge or both than is given, and one just inside the true gap may be missed.", "The remaining notes are on the crystal's structure and ground state.", "The crystal lies 14 meV per atom above another structure of this formula, one from the Materials Project in space group Pc."], "on_the_method": {"known_error": "This sort of defect wasn't checked systematically, but donors' levels deeper than 0.1 eV were 0.3 eV from measured ones on average, and anion vacancies' 0.5 eV."}}, "run_times": {"this_property": ["Our DFT code, r²SCAN single point (16 atoms, 36 k-points): 12 s on 4 vCPUs (AMD EPYC).", "Our DFT code, HSE06 single point (16 atoms, 36 k-points): 84 s on 16 vCPUs (AMD EPYC).", "Our DFT code, r²SCAN single point with band energies (16 atoms, 54 k-points, bands at 4 k-points): 16 s on 4 vCPUs (AMD EPYC).", "Our DFT code, r²SCAN DFPT Γ-point phonons, permittivity and Born charges with their ground state (16 atoms, 48 k-points, 150-point k-mesh for the density and further k-points of its own for the field's response): 2.2 min on 16 vCPUs (AMD EPYC).", "pydefect, finite-size charge corrections, 32 runs: 2 to 3 s each on 4 vCPUs (AMD EPYC), summing to 74 s.", "Its runs, timed or not, include those on the perfect crystal, and the semilocal search for the defect's structures."]}}